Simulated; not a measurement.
{"series": "Core levels of the products of the adsorption of H2S on the metals, nitrides and oxides that meet in selective deposition", "what_changes": "the surface", "about": "These values are gathered from the members' own records, and the series may have further members that aren't given here. A pair of members is compared in the methods that have both. The methods disagree on it if two put it in opposite orders, each by more than any stated margin, and it's otherwise too close to tell if one is within that margin. Signs are counted likewise. A percentage is null where the mean size is within the margin. Agreement between methods doesn't show that they're right.", "quantities": [{"quantity": "S 2p3/2 binding energy from the Fermi level, in eV", "methods_and_checks": ["Plane-wave PAW DFT in VASP 6.6.1, as the difference of total energies with and without a core hole, corrected on a surface for the hole's periodic images. Each functional takes the same structure, which r²SCAN+rVV10 in our DFT code relaxed, mostly from a learned potential's proposal. Each element's binding energies are tied to one measured line, so the functionals' agreement on their size shows little, and it's their changes between members that test them. The runs have a frozen core, and on our test molecules r²SCAN's 2p shifts of Al, Si, P and S were on average 6 to 7% larger than all-electron PySCF's, by up to 0.6 eV, and some metals' were off by as large a share or more. A small shift whose initial- and final-state parts nearly cancel can be off by a larger one. A member with unlike atoms of an element gives the sort that its note names. Unless the quantity names an element, that atom can be of another element from one member to the next, as the one that binds comes first. Outside metals each face has its own zero, its vacuum level, so a change of binding energy between faces includes that of their potentials, and spectra wouldn't show it as it stands. Members can differ in their site and coverage, and their own records have the known errors."], "members": [{"member": "bare Co(0001)", "note": "2p3/2 of S, bonded to 3 Co of the surface", "r²SCAN": 160.8, "RPBE": 160.99, "PBEsol": 161.12}, {"member": "bare Ru(0001)", "note": "2p3/2 of S, bonded to 3 Ru of the surface", "r²SCAN": 161.43, "RPBE": 161.54, "PBEsol": 161.64}, {"member": "bare Mo(110)", "note": "2p3/2 of S, bonded to 4 Mo of the surface", "r²SCAN": 161.61, "RPBE": 161.71, "PBEsol": 161.81}, {"member": "Mo(110), with half a layer of O in threefold hollows (2×1)", "note": "2p3/2 of S in SH, bonded to H, and to 3 Mo of the surface", "r²SCAN": 162.1, "RPBE": 162.17, "PBEsol": 162.22}, {"member": "bare W(110)", "note": "2p3/2 of S, bonded to 4 W of the surface; its sort is unchecked against measurements", "r²SCAN": 161.85, "RPBE": 161.94, "PBEsol": 162.02}], "agreement": {"margin": 0.1, "all methods": {"on_each_member's_sign": {"agree": 5, "disagree": 0}, "on_each_pair's_order": {"agree": 10, "disagree": 0}}, "RPBE against r²SCAN": {"on_each_member's_sign": {"agree": 5, "disagree": 0}, "on_each_pair's_order": {"agree": 10, "disagree": 0}, "mean_difference": 0.112, "mean_absolute_difference_as_percent_of_the_mean_size": 0.1, "mean_absolute_difference_in_changes_between_members_as_percent_of_their_mean_size": 8.6}, "PBEsol against r²SCAN": {"on_each_member's_sign": {"agree": 5, "disagree": 0}, "on_each_pair's_order": {"agree": 10, "disagree": 0}, "mean_difference": 0.204, "mean_absolute_difference_as_percent_of_the_mean_size": 0.1, "mean_absolute_difference_in_changes_between_members_as_percent_of_their_mean_size": 14.6}}}, {"quantity": "shift from free H2S's S bonded to 2 H, in eV", "methods_and_checks": ["Plane-wave PAW DFT in VASP 6.6.1, as the difference of total energies with and without a core hole, corrected on a surface for the hole's periodic images. Each functional takes the same structure, which r²SCAN+rVV10 in our DFT code relaxed, mostly from a learned potential's proposal. Each element's binding energies are tied to one measured line, so the functionals' agreement on their size shows little, and it's their changes between members that test them. The runs have a frozen core, and on our test molecules r²SCAN's 2p shifts of Al, Si, P and S were on average 6 to 7% larger than all-electron PySCF's, by up to 0.6 eV, and some metals' were off by as large a share or more. A small shift whose initial- and final-state parts nearly cancel can be off by a larger one. A member with unlike atoms of an element gives the sort that its note names. Unless the quantity names an element, that atom can be of another element from one member to the next, as the one that binds comes first. Outside metals each face has its own zero, its vacuum level, so a change of binding energy between faces includes that of their potentials, and spectra wouldn't show it as it stands. Members can differ in their site and coverage, and their own records have the known errors."], "members": [{"member": "bare Co(0001)", "note": "2p3/2 of S, bonded to 3 Co of the surface; counted from free H2S's S bonded to 2 H", "r²SCAN": -4.38, "RPBE": -4.43, "PBEsol": -3.98}, {"member": "bare Ru(0001)", "note": "2p3/2 of S, bonded to 3 Ru of the surface; counted from free H2S's S bonded to 2 H", "r²SCAN": -3.72, "RPBE": -3.8, "PBEsol": -3.39}, {"member": "bare Mo(110)", "note": "2p3/2 of S, bonded to 4 Mo of the surface; counted from free H2S's S bonded to 2 H", "r²SCAN": -3.96, "RPBE": -4.05, "PBEsol": -3.65}, {"member": "Mo(110), with half a layer of O in threefold hollows (2×1)", "note": "2p3/2 of S in SH, bonded to H, and to 3 Mo of the surface; counted from free H2S's S bonded to 2 H", "r²SCAN": -3.01, "RPBE": -3.13, "PBEsol": -2.83}, {"member": "bare W(110)", "note": "2p3/2 of S, bonded to 4 W of the surface; counted from free H2S's S bonded to 2 H; its sort is unchecked against measurements", "r²SCAN": -3.43, "RPBE": -3.58, "PBEsol": -3.26}], "agreement": {"margin": 0.1, "all methods": {"on_each_member's_sign": {"agree": 5, "disagree": 0}, "on_each_pair's_order": {"agree": 10, "disagree": 0}}, "RPBE against r²SCAN": {"on_each_member's_sign": {"agree": 5, "disagree": 0}, "on_each_pair's_order": {"agree": 10, "disagree": 0}, "mean_difference": -0.098, "mean_absolute_difference_as_percent_of_the_mean_size": 2.6, "mean_absolute_difference_in_changes_between_members_as_percent_of_their_mean_size": 7.3}, "PBEsol against r²SCAN": {"on_each_member's_sign": {"agree": 5, "disagree": 0}, "on_each_pair's_order": {"agree": 10, "disagree": 0}, "mean_difference": 0.278, "mean_absolute_difference_as_percent_of_the_mean_size": 7.5, "mean_absolute_difference_in_changes_between_members_as_percent_of_their_mean_size": 18.7}}}, {"quantity": "shift from the substrate's own line, of a surface atom that the species has changed, in eV", "methods_and_checks": ["Plane-wave PAW DFT in VASP 6.6.1, as the difference of total energies with and without a core hole, corrected on a surface for the hole's periodic images. Each functional takes the same structure, which r²SCAN+rVV10 in our DFT code relaxed, mostly from a learned potential's proposal. Each element's binding energies are tied to one measured line, so the functionals' agreement on their size shows little, and it's their changes between members that test them. The runs have a frozen core, and on our test molecules r²SCAN's 2p shifts of Al, Si, P and S were on average 6 to 7% larger than all-electron PySCF's, by up to 0.6 eV, and some metals' were off by as large a share or more. A small shift whose initial- and final-state parts nearly cancel can be off by a larger one. A member with unlike atoms of an element gives the sort that its note names. Unless the quantity names an element, that atom can be of another element from one member to the next, as the one that binds comes first. Outside metals each face has its own zero, its vacuum level, so a change of binding energy between faces includes that of their potentials, and spectra wouldn't show it as it stands. Members can differ in their site and coverage, and their own records have the known errors."], "members": [{"member": "bare Co(0001)", "note": "2p3/2 of surface Co bonded to 9 Co, and to S of the species; its own record has a doubt", "r²SCAN": -0.02, "RPBE": -0.04, "PBEsol": -0.05}, {"member": "bare Ru(0001)", "note": "3d5/2 of surface Ru bonded to 9 Ru, and to S of the species", "r²SCAN": -0.23, "RPBE": -0.23, "PBEsol": -0.23}, {"member": "bare Mo(110)", "note": "3d5/2 of surface Mo bonded to 10 Mo, and to S of the species", "r²SCAN": -0.07, "RPBE": -0.1, "PBEsol": -0.11}, {"member": "Mo(110), with half a layer of O in threefold hollows (2×1)", "note": "3d5/2 of surface Mo bonded to O and 10 Mo, and to S of the species", "r²SCAN": 0.24, "RPBE": 0.19, "PBEsol": 0.18}, {"member": "bare W(110)", "note": "4f7/2 of surface W bonded to 10 W, and to S of the species; its sort is unchecked against measurements", "r²SCAN": -0.1, "RPBE": -0.12, "PBEsol": -0.12}], "agreement": {"margin": 0.1, "all methods": {"on_each_member's_sign": {"agree": 2, "disagree": 0, "too_close_to_tell": 3}, "on_each_pair's_order": {"agree": 7, "disagree": 0, "too_close_to_tell": 3}}, "RPBE against r²SCAN": {"on_each_member's_sign": {"agree": 2, "disagree": 0, "too_close_to_tell": 3}, "on_each_pair's_order": {"agree": 7, "disagree": 0, "too_close_to_tell": 3}, "mean_difference": -0.024, "mean_absolute_difference_as_percent_of_the_mean_size": 18.2, "mean_absolute_difference_in_changes_between_members_as_percent_of_their_mean_size": 10.8}, "PBEsol against r²SCAN": {"on_each_member's_sign": {"agree": 2, "disagree": 0, "too_close_to_tell": 3}, "on_each_pair's_order": {"agree": 7, "disagree": 0, "too_close_to_tell": 3}, "mean_difference": -0.03, "mean_absolute_difference_as_percent_of_the_mean_size": 22.7, "mean_absolute_difference_in_changes_between_members_as_percent_of_their_mean_size": 13.7}}}]}